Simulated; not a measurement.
{"formula": "La6CoAs2", "space_group": "Pmc2_1", "property": "orbital make-up of the electronic states", "method": {"name": "r²SCAN+rVV10, with Löwdin's projections of the states", "program": "our DFT code", "known_error": "In our tests on 61 crystals, our DFT code and VASP agreed within 0.05 eV on a centre and 1 point on a share nine times in ten, but another choice of orbitals often changes a share by 10 to 60% of itself, and typically moves a centre by 0.1 eV, or by 0.3 for an early metal's d and 0.7 for a metal's p."}, "notes": ["Our DFT code projects the states on free atoms' orbitals, made orthogonal by Löwdin's method, and our own script averages over energy, so counts and shares are approximate.", "The remaining notes are on the crystal's structure and ground state.", "r²SCAN puts the magnetic metals Cr, Fe and Co too low in energy beside many of their compounds, so one that has been made can seem unstable, most of all where that element is among its competing phases.", "r²SCAN+rVV10 can give a metal moments that are too large, or that the real one lacks, and can choose the wrong order."], "caution": "The crystal's structure or ground state is in some doubt; see the notes after the results.", "structure": {"cell": {"a": 4.274, "b": 14.391, "c": 8.08}, "sites": [["La", "2a", 0, 0.0302, 0], ["La", "2a", 0, 0.2494, 0.3403], ["La", "2a", 0, 0.4674, 0.9827], ["La", "2b", 0.5, 0.1333, 0.6665], ["La", "2b", 0.5, 0.2502, 0.0028], ["La", "2b", 0.5, 0.3741, 0.6493], ["Co", "2a", 0, 0.2555, 0.7144], ["As", "2b", 0.5, 0.0837, 0.2808], ["As", "2b", 0.5, 0.4138, 0.265]], "relaxed_in": "r²SCAN+rVV10", "starting_structure": "a calculated one from the Alexandria database"}, "values": {"filled_shells": null, "shares_at_the_fermi_level_percent": null}, "ground_state": {"method": "r²SCAN+rVV10", "program": "our DFT code", "energy_above_hull_meV_per_atom": 70, "magnetic_order": "antiferromagnetic"}, "notes_on_the_results": {"notes": ["A run for this analysis departs from the ground state's: a moment differs by 0.74 μB. So one of the two isn't converged, or they are in different states. For that reason its figures, which follow, don't count as the crystal's values. Filled states per atom, of the shells that this analysis covers, with their centre, and in brackets their mean energies around the 10% and the 90% mark: La 5d, 2.3 electrons at −1.68 eV (−4.77 to −0.23); La 4f, 0.2 electrons at −1.31 eV (−3.04 to −0.13); Co 3d, 7.9 electrons at −1.56 eV (−2.03 to −0.79); As 4s, 1.5 electrons at −10.67 eV (−10.85 to −10.47); As 4p, 3.7 electrons at −2.85 eV (−3.58 to −1.83). Energies are from the Fermi level, and states are counted down to −12 eV, or −17 for La 5d, As 4s and As 4p. A shell may have gaps between its marks, and a little weight in a distant band can pull either one far out. The d shell of La is wide enough to take in part of its neighbours' states, so its count can be too high. The f shell of La is empty in the free atom, so what is counted in it is mixed in from other states, and depends much on the projection.", "A run for this analysis departs from the ground state's: a moment differs by 0.74 μB. So one of the two isn't converged, or they are in different states. For that reason its figures, which follow, don't count as the crystal's values. States at the Fermi level, per eV and per atom of each element: La 5d 0.764, La 4f 0.100, Co 3d 0.610, As 4s 0.014 and As 4p 0.152. So the states there are 66% La 5d, 9% La 4f, 9% Co 3d, 4% As 4p and 11% in other orbitals. The d shell of La is wide enough to take in part of its neighbours' states, so its share can be too high. The f shell of La is empty in the free atom, so its share depends much on the projection. All the states, of both spins, per eV and atom: 0.768 at the Fermi level. Below it they average 0.988 over 0.3 eV and 0.845 over 1.5 eV, and above it 1.036 and 1.142. Within 1.5 eV of the Fermi level, and averaged over about 0.1 eV, that density is highest (1.61) at the upper end of that range. It is lowest (0.38) at −1.15 eV.", "The remaining notes are on the crystal's structure and ground state.", "The crystal's relaxation began in space group P-62m with 9 atoms in the primitive cell, and didn't keep that symmetry.", "Against the structure on which the magnetic orders were first compared, the lowest one's relaxation strains the crystal by up to 1.5% and shifts atoms by up to 0.44 Å."]}, "run_times": {"this_property": ["Our DFT code, r²SCAN+rVV10 single point with density of states, 2 runs (36 atoms, 120 k-points, 360-point k-mesh for the density of states, spin-polarised): 47 to 76 min each on 16 vCPUs (AMD EPYC).", "Our DFT code, r²SCAN+rVV10 single point with density of states, 2 runs (36 atoms, 273 k-points, 360-point k-mesh for the density of states, spin-polarised): 38 to 61 min each on 32 vCPUs (AMD EPYC).", "Together these used 85 vCPU-hours."]}}